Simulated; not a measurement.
{"formula": "C14H16CdI2N4O2", "space_group": "C2/c", "property": "orbital make-up of the electronic states", "method": {"name": "r²SCAN+rVV10, with Löwdin's projections of the states", "program": "our DFT code", "known_error": "In our tests on 61 crystals, our DFT code and VASP agreed within 0.05 eV on a centre and 1 point on a share nine times in ten, but another choice of orbitals often changes a share by 10 to 60% of itself, and typically moves a centre by 0.1 eV, or by 0.3 for an early metal's d and 0.7 for a metal's p."}, "notes": ["Our DFT code projects the states on free atoms' orbitals, made orthogonal by Löwdin's method, and our own script averages over energy, so counts and shares are approximate.", "A shell's centre is the mean energy of the middle 80% of its filled states, over all its element's atoms, and its marks are the means around their 10% and 90% points. Its count includes its share of the bonds, so a formally empty shell has one too.", "In our tests against measurement (in arXiv:1505.05245 and arXiv:2007.11150), r²SCAN put the d states of Zn and Cd 1.6 to 3.2 eV too high.", "Energies are from the valence-band top, and states are counted down to −12 eV, or −17 for Cd 4d. A shell may have gaps between its marks, so its centre is a mean and needn't be a level. Weight in a distant band can pull a mark far out, and the centre too.", "The shares of the highest filled and the lowest empty state are means over any states that are degenerate with them. Those within 0.3 eV can differ, since a flatter band nearby can outweigh that state.", "The rest of the states lies in shells that aren't named, such as most elements' outer s, or in no orbital, as between the atoms. Most metals' empty p shells aren't projected on, so their neighbours' counts and shares take in part of that weight.", "These states are calculated without spin–orbit coupling, which would split I 5p.", "The remaining notes are on the crystal's structure and ground state.", "In a crystal of molecules, the gap in r²SCAN+rVV10 was typically 35 to 45% narrower than by G₀W₀ in our tests.", "With spin–orbit coupling a gap in r²SCAN+rVV10 is usually too narrow, so it needn't be nearer the real one than the gap without."], "caution": "Some of these results are doubtful; see the notes after them.", "values": {"filled_shells": {"N 2p": {"electrons_per_atom": 3.7, "centre_eV": -4.99, "lower_mark_eV": -10.2, "upper_mark_eV": -0.5}, "H 1s": {"electrons_per_atom": 0.7, "centre_eV": -5.45, "lower_mark_eV": -9.7, "upper_mark_eV": -3.1}, "Cd 4d": {"electrons_per_atom": 10.0, "centre_eV": -6.93, "lower_mark_eV": -7.4, "upper_mark_eV": -6.0}, "C 2p": {"electrons_per_atom": 2.7, "centre_eV": -4.81, "lower_mark_eV": -9.2, "upper_mark_eV": -1.0}, "O 2p": {"electrons_per_atom": 4.6, "centre_eV": -2.74, "lower_mark_eV": -6.3, "upper_mark_eV": -0.3}, "I 5p": {"electrons_per_atom": 5.6, "centre_eV": -0.42, "lower_mark_eV": -1.6, "upper_mark_eV": 0.0}}, "shares_within_0.3_eV_of_the_valence_band_top_percent": {"I 5p": 71, "C 2p": 10, "O 2p": 9, "N 2p": 7, "Cd 4d": 1, "H 1s": 1, "the rest": 2}, "shares_within_0.3_eV_of_the_conduction_band_bottom_percent": {"C 2p": 65, "N 2p": 19, "O 2p": 8, "H 1s": 3, "the rest": 5}, "shares_of_the_highest_filled_state_percent": {"I 5p": 58, "N 2p": 14, "C 2p": 13, "O 2p": 11, "Cd 4d": 1, "H 1s": 1, "the rest": 2}, "shares_of_the_lowest_empty_state_percent": {"C 2p": 67, "N 2p": 17, "O 2p": 8, "H 1s": 3, "the rest": 5}}, "structure": {"cell": {"a": 9.963, "b": 11.147, "c": 16.126, "beta": 92.17}, "sites": [["N", "8f", 0.0218, 0.0279, 0.1399], ["N", "8f", 0.0397, 0.2829, 0.9511], ["H", "8f", 0.001, 0.4505, 0.1249], ["H", "8f", 0.0748, 0.4371, 0.6882], ["H", "8f", 0.0992, 0.4293, 0.8385], ["H", "8f", 0.1153, 0.2685, 0.9116], ["H", "8f", 0.1579, 0.1048, 0.3289], ["H", "8f", 0.1571, 0.2615, 0.4359], ["H", "8f", 0.1997, 0.0387, 0.5955], ["H", "8f", 0.2118, 0.1065, 0.9813], ["Cd", "4e", 0, 0.9029, 0.25], ["C", "8f", -0.0013, 0.4541, 0.639], ["C", "8f", 0.0296, 0.2001, 0.0144], ["C", "8f", 0.0368, 0.3848, 0.5638], ["C", "8f", 0.0757, 0.1099, 0.3708], ["C", "8f", 0.0761, 0.1977, 0.431], ["C", "8f", 0.1226, 0.0293, 0.0868], ["C", "8f", 0.1297, 0.1119, 0.0236], ["O", "8f", 0.129, 0.4148, 0.5206], ["I", "8f", 0.2493, 0.1953, 0.7744]], "relaxed_in": "r²SCAN+rVV10", "starting_structure": "a measured one from the Crystallography Open Database"}, "ground_state": {"method": "r²SCAN+rVV10", "program": "our DFT code", "energy_above_hull_meV_per_atom": 162, "magnetic_order": "none"}, "notes_on_the_results": {"notes": ["What a shell has below the lowest energy that is counted, as in the 2s bands of N, O and F, is left out, so its count can be short. That limit may run through a band here, so the marks and centres of N 2p may depend on it.", "The remaining notes are on the crystal's structure and ground state.", "Its volume ends 7% smaller than in the measured structure from which it began. The calculation leaves out thermal and zero-point expansion.", "The ground state's band edges weren't searched for again with spin–orbit coupling, so its gap with that may be too wide."]}, "run_times": {"this_property": ["Our DFT code, r²SCAN+rVV10 single point with density of states (78 atoms, 48 k-points, 256-point k-mesh for the density of states): 4.9 min on 16 vCPUs (Intel Xeon)."]}}